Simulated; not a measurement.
{"formula": "Sr2TmTaO6", "space_group": "P2_1/c", "property": "band gap under pressure", "method": {"name": "r²SCAN, from cells of slightly less and more volume with the shape and atoms relaxed, at 0 K", "program": "our DFT code", "known_error": "In our tests of r²SCAN on nine mostly stiff crystals without moments, the gap's dE/d ln V was on average 1.0 eV from the measured one and its dE/dP 7 meV per GPa, though a soft crystal's error per GPa can be many times that; none of those tests used our PAW files with 4f in the core."}, "notes": ["With 4f held in the core, the band edges are those of the other electrons, and the real crystal may have a 4f level between them.", "The slopes leave out spin–orbit coupling, which can change them.", "The remaining notes are on the crystal's structure and ground state.", "Tm is calculated as trivalent, with its 4f electrons held in the core, so their moment and levels are left out. Its PAW file is pslibrary's, regenerated with an added f projector that was set by agreement with VASP.", "Tm's empty 4f level may really lie below the conduction band, and narrow the gap.", "The gap in r²SCAN is usually too narrow, unless a real 4f level lies inside it.", "The ground state's values with spin–orbit coupling are our DFT code's without it, plus the changes that VASP finds in r²SCAN, since our DFT code can't add it with our PAW files that hold 4f electrons in the core."], "caution": "The crystal's structure or ground state is in some doubt; see the notes after the results.", "structure": {"cell": {"a": 5.78, "b": 5.832, "c": 10.015, "beta": 125.1}, "sites": [["Sr", "4e", 0.2569, 0.0323, 0.7498], ["Tm", "2a", 0, 0, 0], ["Ta", "2d", 0.5, 0, 0.5], ["O", "4e", 0.188, 0.0195, 0.263], ["O", "4e", 0.2655, 0.7021, 0.0384], ["O", "4e", 0.3409, 0.2262, 0.0409]], "relaxed_in": "r²SCAN", "starting_structure": "a measured one from the Crystallography Open Database"}, "values": {"gap_slope_with_pressure_meV_per_GPa": 14.5, "gap_slope_with_log_volume_eV": -2.28, "least_direct_gap_slope_with_log_volume_eV": -2.83, "hydrostatic_bulk_modulus_GPa": 157}, "ground_state": {"method": "r²SCAN", "program": "our DFT code", "energy_above_hull_meV_per_atom": 0, "band_gap_eV": 4.45, "band_gap_with_spin_orbit_eV": 4.36, "magnetic_order_without_4f_moments": "none"}, "notes_on_the_results": {"notes": ["With 2% less and more volume (steps of 0.02 in ln V), and the shape and atoms relaxed, the pressure changes by +3.27 and −2.99 GPa, which is a bulk modulus of 157 GPa. Each 1% of volume changes a by 0.32%, b by 0.34% and c by 0.33%, and the angles too.", "The r²SCAN gap changes by +44 meV when squeezed and by −47 meV when stretched, so dE/d ln V is −2.28 eV and dE/dP is 14.5 meV per GPa.", "The least direct gap changes by +55 meV when squeezed and by −58 meV when stretched, so its dE/d ln V is −2.83 eV and its dE/dP is 18.1 meV per GPa.", "The remaining notes are on the crystal's structure and ground state.", "Learned potentials relaxed some other structures of this formula and put them higher, and DFT didn't calculate them, so one may still be lower."]}, "run_times": {"this_property": ["Our DFT code, r²SCAN relaxation in a fixed cell, 7 runs (20 atoms, 150 k-points): from 12 s (1 step) to 26 s (3 steps) on 16 vCPUs (AMD EPYC), summing to 2.5 min.", "Our DFT code, r²SCAN single point with band energies, 3 runs (20 atoms, 36 k-points, bands at 60 k-points): 10 to 12 s each on 16 vCPUs (AMD EPYC), summing to 34 s.", "Together these used 49 vCPU-minutes."]}}